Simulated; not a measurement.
{"formula": "Ba2PdZn4Ge3", "space_group": "P-4m2", "property": "band gap", "method": {"name": "HSE06, without phonons or spin–orbit coupling", "program": "dft", "known_error": "In our tests HSE06 closed several narrow gaps, of up to 0.3 eV, and an optical one of 0.75 eV. A zero can also be false where the real crystal has a lower symmetry."}, "values": {"band_gap_eV": 0.0}, "structure": {"cell": {"a": 4.509, "c": 10.466}, "sites": [["Ba", "2g", 0, 0.5, 0.2489], ["Pd", "1a", 0, 0, 0], ["Zn", "1c", 0.5, 0.5, 0.5], ["Zn", "1d", 0, 0, 0.5], ["Zn", "2g", 0, 0.5, 0.8804], ["Ge", "1b", 0.5, 0.5, 0], ["Ge", "2g", 0, 0.5, 0.6312]], "relaxed_in": "r²SCAN", "starting_structure": "a calculated one from the Alexandria database"}, "ground_state": {"method": "r²SCAN", "program": "dft", "energy_above_hull_meV_per_atom": 48, "band_gap_eV": 0.0, "magnetic_order": "none"}, "run_times": {"this_property": ["HSE06 single point with band energies (10 atoms, 72 k-points, bands at 7 k-points): 31 s on 16 vCPUs (AMD EPYC)."]}}